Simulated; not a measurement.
{"step": "SiH3N(CH3)2* → N(CH3)2* + SiH3*", "covered_by": "Si*, 21 in the cell, or 16.9 a nm²", "face": "tetragonal MoSi₂(112)", "about": "Part of a network of reactions for the thermal atomic layer deposition of MoSi2 on itself. The slab was cut from the crystal at rev-vdW-DF2's lattice (a = 3.215, c = 7.867 Å), and is 8.3 Å thick, with its lowest 57% of atoms held and Si outermost. In rev-vdW-DF2 it had the lowest surface energy of 19 endings of 9 low-index faces that aren't polar, each in its smallest cell, at chemical potentials midway between those of the film's equilibria with its two neighbouring solids. In rev-vdW-DF2's tests of this slab with Cl, CO and an adatom, a finer k-mesh than the energies' moved an energy of adsorption by up to 0.02 eV (1.8%), a wider cell (where the site was the same) by 0.03 eV (2.3%), and more held layers by 0.09 eV (7.4%), where the percentages are of those energies' mean size. Its outer atoms shift off their symmetric places, in patterns that lie within 0.02 eV a cell of one another. The film is taken to be this form of the crystal, though it may grow in another, or be amorphous.", "method": "Plane-wave PAW DFT in our DFT code. rev-vdW-DF2 made the structures and vibrations, from starts that learned potentials proposed, and r²SCAN+rVV10, optB88-vdW and RPBE are single points on those structures. optB88-vdW is close kin to rev-vdW-DF2, so their agreement shows little. RPBE has no dispersion, so it binds large fragments too weakly, to the slab and to each other. A star marks what is adsorbed. Energies are electronic, with no zero-point energy unless they say so. PET-MAD ran with D3 dispersion. The slab is Mo24Si60, with its lowest 48 atoms held, in a cell of 1.24 nm² by 27.5 Å, with a dipole correction. Its k-mesh is 2×2 shifted for structures and 3×3 for energies, which are extrapolated from a Gaussian smearing of 0.2 eV. Each energy had a search for lower electronic states. rev-vdW-DF2's also tested for a magnet, and the other methods have spin only where it found one. In a bond or a structure the slab's atoms are marked (s) and the layer's (l), and z is from the slab's highest atom under the layer alone. Atoms count as bonded within 1.22 times the sum of their covalent radii plus 0.1 Å, and hollows of different stacking aren't told apart. Wavenumbers are with the slab held still, so by the reduced mass the stretch of a bond to one of its atoms is too low, by up to about half where that atom is much the lighter. The layer is held still too, so the stretch of a heavy atom's bond to one of its light atoms can be several times too low. The layer serves as the surface. Its atoms stay near their places in the lowest arrangement found in which all touch the slab, and none of the slab's moves by over about 1.8 Å. Each energy is taken against that layer alone. Whatever the equation names is added to the whole layer. Whether such a layer would form, or last at a process's temperature, isn't tested here. Each reactant and product is at its lowest found, in a cell of its own with the whole layer. But SiH3N(CH3)2* was sought by landing the free molecule, so a lower form may lie behind a barrier. A path may pass through such a form, and the values still count from the given one.", "the_layer_alone_in_rev-vdW-DF2": {"copies_by_their_bonds": {"Si to 1 Si": 10, "Si to 1 Mo and 2 Si": 5, "Si to 1 Mo and 3 Si": 2, "no bond to the slab": 2, "Si to 1 Mo and 1 Si": 1, "Si to 1 Mo and 4 Si": 1}, "contacts_of_bonding_length_between_copies": {"Si–Si": 33}, "it_rebuilds_the_face": "It moves atoms of the slab by up to about 1.6 Å."}, "search": "The learned potential PET-MAD began 18 scans and 40 guesses with the bonds half made, and refined the lowest. DFT tried 1 of its lowest paths, and a lower one may exist. Moves between sites are taken to be faster than the step.", "known_errors": ["Against 15 barriers of small molecules on Ru, Rh, Ir and NiAl, derived from measurements (three are those of functionals that match molecular beams, one of them RPBE), the mean absolute error was 0.41 eV (46% of the mean size) in rev-vdW-DF2, 0.50 (55%) in r²SCAN+rVV10, 0.35 (39%) in optB88-vdW and 0.16 (18%) in RPBE. On average rev-vdW-DF2 put the 7 from the gas 0.56 eV (77%) too low, the 5 splittings on the surface 0.29 eV (31%) too low and the 3 recombinations 0.28 eV (22%) too high. In rev-vdW-DF2, 29 differences between them of over 0.2 eV (0.87 on average) were 58% off, and 86% had the right sign. So rev-vdW-DF2 missed our pass mark (0.2 eV and 25%, with differences under 50% off and 85% right in sign). RPBE met it. Trends between faces are barely tested. No measured case had a halogen, a precursor or a large ligand, or was on Mo or a silicide.", "That check is of clean faces. Among spectators only two values were checked, water's binding among O on Ru and CO's barrier to burning among O on Rh (with 0.44 of a layer, against the measured 0.5), and the mean absolute error was 0.18 eV (20% of the mean size) in rev-vdW-DF2, 0.33 (37%) in r²SCAN+rVV10, 0.18 (21%) in optB88-vdW and 0.27 (30%) in RPBE. These are too few for a pass.", "A lower arrangement may exist. A fragment that is no step's reactant has seldom had such a start.", "Of 161 random states and tops on covered faces, a search twice as long from another seed found one lower by over 0.1 eV for 29 (18%), by 1.12 eV at most, and only a higher one for 25. It found one for 1 of the 2 that had none.", "In 14 random cases with no spin in the narrower cells, VASP's r²SCAN+rVV10 gave the saddles' heights over their two ends within 0.008 eV of this program's on average (1.0% of their mean size), and 0.04 eV at worst."], "outcome": "The top is a saddle that was converged on DFT's forces, with a negative curvature along its mode. DFT relaxations from its two sides gave the structures before and after it. Those could stop at 0.05 eV/Å, so either may be a shelf and no true minimum.", "top_above_the_reactants_eV": {"covered": {"rev-vdW-DF2": 0.46, "r²SCAN+rVV10": 0.48, "optB88-vdW": 0.48, "RPBE": 0.54, "range": "0.08 eV, 16% of their mean size (0.02 eV without RPBE)"}, "clean": {"rev-vdW-DF2": 0.44, "r²SCAN+rVV10": 0.5, "optB88-vdW": 0.47, "RPBE": 0.41}}, "top_above_the_free_molecule_eV": {"covered": {"rev-vdW-DF2": -0.73, "r²SCAN+rVV10": -0.79, "optB88-vdW": -0.85, "RPBE": 0.27, "range": "1.12 eV, 170% of their mean size (0.12 eV without RPBE)", "signs": "differ, but only by RPBE's"}, "clean": {"rev-vdW-DF2": -0.84, "r²SCAN+rVV10": -0.88, "optB88-vdW": -0.83, "RPBE": 0.19}}, "rise_of_the_top_from_the_clean_face_eV": {"rev-vdW-DF2": 0.11, "r²SCAN+rVV10": 0.09, "optB88-vdW": -0.02, "RPBE": 0.08, "range": "0.13 eV, of values near zero (0.13 eV without RPBE)", "signs": "too near zero to tell"}, "rates": {"about": "By transition-state theory, at kT/h over the highest in free energy of the top and the two sides, with no tunnelling, diffusion or count of equivalent paths. Where two fragments meet, a constant is per site, and is to be multiplied by both coverages. The adsorbate's atoms vibrate harmonically on a rigid slab, with imaginary modes and those under 50 cm⁻¹ raised to that, which understates the entropy of what is loosely bound. They leave out the layer's own vibrations and the entropy of its arrangements. The products apart have no energy here, so no rise to them is counted.", "°C": [200, 300, 400], "forward": {"rev-vdW-DF2_zero_point_change_to_the_top_eV": -0.05, "rev-vdW-DF2_prefactor_over_the_top_at_300_°C_per_s": "8.8e+11", "log10_rate_constant_per_s": {"rev-vdW-DF2": [7.5, 8.3, 8.8], "r²SCAN+rVV10": [7.3, 8.2, 8.7], "optB88-vdW": [7.3, 8.1, 8.7], "RPBE": [6.7, 7.6, 8.3], "range": [0.8, 0.7, 0.5], "range_without_RPBE": [0.2, 0.2, 0.1]}}, "from_the_gas": {"about": "Of an ideal gas that is trapped at every collision, and then either leaves or takes this step, on 15 sites a nm².", "collisions_per_site_and_s_at_10_Pa": [9300.0, 8500.0, 7800.0], "log10_chance_per_collision": {"rev-vdW-DF2": [0.0, -0.1, -0.5], "r²SCAN+rVV10": [0.0, 0.0, -0.3], "optB88-vdW": [0.0, 0.0, -0.1], "RPBE": [-9.0, -8.4, -7.8], "range": [9.0, 8.4, 7.7], "range_without_RPBE": [0.0, 0.1, 0.4]}}}, "in_rev-vdW-DF2": {"apart": {"SiH3N(CH3)2*": "N to 1 Si", "SiH3*": "Si to 1 Si"}, "along_the_path": {"before": {"eV_against_the_top_on_the_structures_mesh": -0.4, "parting_N5–Si10_Å": 1.84, "bonded": "N to 1 Si"}, "top": {"eV_against_the_top_on_the_structures_mesh": 0.0, "parting_N5–Si10_Å": 2.31, "bonded": "N to 1 Si; Si to 1 Si"}, "after": {"eV_against_the_top_on_the_structures_mesh": -0.81, "parting_N5–Si10_Å": 4.63, "bonded": "N to 1 Si; Si to 1 Si"}}, "at_the_top": {"bonds_to_the_slab_Å": {"N5–Si(l)": [1.86], "Si10–Si(l)": [2.61]}, "own_bonds_Å": {"C1–N5": 1.48, "N5–C6": 1.48, "N5–Si10": 2.31, "Si10–H11": 1.49, "Si10–H12": 1.5, "Si10–H13": 1.5}, "bader_charge_e": -0.36, "bader_charges_e": {"C1": 0.3, "N5": -1.38, "C6": 0.3, "Si10": 2.26}, "work_function_eV": {"the_layer_alone": 4.62, "with_it": 3.66}, "wavenumbers_cm-1": "181i 78 112 113 179 201 223 229 262 272 316 354 483 639 719 755 769 873 892 1018 1078 1115 1136 1205 1384 1408 1427 1438 1442 1454 2045 2128 2144 2908 2911 2969 2974 3006 3007", "structure_Å": "C1 0.00 0.00 5.43; H2 -0.72 -0.73 5.85; H3 0.54 0.48 6.27; H4 0.72 -0.54 4.80; N5 -0.69 1.03 4.63; C6 -1.67 1.76 5.47; H7 -2.48 1.10 5.82; H8 -2.11 2.58 4.89; H9 -1.16 2.19 6.35; Si10 0.90 2.57 3.97; H11 1.75 1.37 3.71; H12 0.99 3.10 5.37; H13 -0.23 3.14 3.18; Si(l) -1.39 0.40 3.03; Si(l) 2.49 3.83 2.33"}}, "notes": ["SiH3N(CH3)2* is taken as it lands from the gas, with no full bond from its Si to the slab. A form with one may be much lower, and may be the one in which it lands on another face."], "doubts": ["Some of these results are doubtful; see the notes after them."], "notes_on_the_results": {"doubts": ["SiH3N(CH3)2* moves distant atoms of the slab or the layer by up to 0.6 Å, so its energy may include a change of the face itself.", "SiH3* moves distant atoms of the slab or the layer by up to 0.7 Å, so its energy may include a change of the face itself.", "The top moves distant atoms of the slab or the layer by up to 0.61 Å, so its energy may include a change of the face itself."]}, "run_times": ["a search for a fragment's layers with the learned potential PET-MAD (113 atoms): 2,237 s on 16 vCPUs (AMD EPYC).", "anneals by molecular dynamics, and relaxations with a learned potential, and not DFT (105 atoms): 147 s on one shared H100.", "relaxations with a learned potential, and not DFT (105 atoms): 1 s on one shared H100.", "rev-vdW-DF2 relaxation of a slab in our DFT code, 5 runs (105 atoms): 83 to 155 s each on 16 vCPUs (AMD EPYC).", "rev-vdW-DF2 single point on a slab in our DFT code, with a search for lower electronic states, 6 runs (105 to 118 atoms): 18 to 933 s each on 16 vCPUs (AMD EPYC, Intel Xeon).", "a search for a fragment's poses with the learned potential PET-MAD (118 atoms): 1,269 s on 16 vCPUs (Intel Xeon).", "a search for a step's saddles with the learned potential PET-MAD (118 atoms): 3,066 s on 16 vCPUs (AMD EPYC).", "rev-vdW-DF2 search for a saddle and its ends in our DFT code, with the learned potential PET-MAD choosing the steps (118 atoms): 992 s on 16 vCPUs (AMD EPYC).", "r²SCAN+rVV10 single point on a slab in our DFT code, with a search for lower electronic states, 3 runs (105 to 118 atoms): 149 to 304 s each on 16 vCPUs (AMD EPYC, Intel Xeon).", "optB88-vdW single point on a slab in our DFT code, with a search for lower electronic states, 3 runs (105 to 118 atoms): 37 to 78 s each on 16 vCPUs (AMD EPYC).", "RPBE single point on a slab in our DFT code, with a search for lower electronic states, 3 runs (105 to 118 atoms): 45 to 56 s each on 16 vCPUs (AMD EPYC, Intel Xeon).", "rev-vdW-DF2 force constants of an adsorbate by finite differences in our DFT code, 3 runs (118 atoms): 306 to 1,525 s each on 16 vCPUs (AMD EPYC, Intel Xeon)."]}